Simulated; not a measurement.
{"formula": "Sc3NiCu2", "space_group": "Cmmm", "property": "plasma frequency and Fermi velocity", "method": {"name": "r²SCAN", "program": "The DFT code and BoltzTraP2 26.3.1", "known_error": "In our tests on 28 metals, its plasma frequencies missed the measured ones by 13% in the median and were mostly too high, most of all in the magnets Fe and FeSn, at 1.7 and 2.6 times the measured."}, "notes": ["BoltzTraP2 interpolated the bands from 2268 irreducible k-points. The sums over the Fermi surface are at 300 K, without spin–orbit coupling. The plasma frequency is Drude's, unscreened. All electrons are taken to have one mean free path λ, which isn't calculated. Correlations that make electrons heavier are left out."], "structure": {"cell": {"a": 4.545, "b": 13.559, "c": 3.212}, "sites": [["Sc", "2a", 0, 0, 0], ["Sc", "4i", 0, 0.3376, 0], ["Ni", "2c", 0.5, 0, 0.5], ["Cu", "4j", 0, 0.1661, 0.5]], "relaxed_in": "r²SCAN", "starting_structure": "a calculated one from the Alexandria database"}, "values": {"plasma_frequency_eV": 4.78, "rms_fermi_velocity_1e5_m_per_s": 4.82, "resistivity_times_mean_free_path_1e-16_ohm_m2": 11.0, "lowest_plasma_frequency_eV": 3.99, "highest_plasma_frequency_eV": 5.61, "resistivity_times_mean_free_path_along_best_axis_1e-16_ohm_m2": 8.27, "resistivity_times_mean_free_path_along_worst_axis_1e-16_ohm_m2": 15.0}, "ground_state": {"method": "r²SCAN", "program": "dft", "energy_above_hull_meV_per_atom": 1, "magnetic_order": "none"}, "notes_on_the_results": {"notes": ["The plasma frequency is 5.61 eV along c, 4.60 along a and 3.99 along b, with a root mean square of 4.78. On their own k-mesh, these sums have 0.62 states per eV and atom at the Fermi level.", "The resistivity times λ is 8.27 × 10⁻¹⁶ Ω m² along c, 11.8 along a and 15.0 along b, with a harmonic mean of 11.0."]}, "run_times": {"this_property": ["r²SCAN single point with band energies, 4 runs (6 atoms, 432 k-points): from 21 s (bands at 140 k-points) to 25 s (bands at 320 k-points) on 4 vCPUs (AMD EPYC), summing to 92 s.", "r²SCAN single point with band energies, 4 runs (6 atoms, 432 k-points): from 9 s (bands at 342 k-points) to 14 s (bands at 1,134 k-points) on 16 vCPUs (AMD EPYC), summing to 49 s.", "BoltzTraP2, band interpolation and Boltzmann transport, 4 runs (6 atoms, 6 bands): from 8 s (140 irreducible k-points) to 37 s (2,268 irreducible k-points) on 4 vCPUs (AMD EPYC), summing to 67 s.", "Together these used 24 vCPU-minutes."]}}